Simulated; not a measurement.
{"formula": "La2BiRhO6", "space_group": "P2_1/c", "property": "effective masses", "method": {"name": "r²SCAN without spin–orbit coupling or phonons, as the bare bands' conductivity masses, averaged over each edge's carriers at 300 K", "program": "The DFT code and BoltzTraP2 26.3.1"}, "notes": ["A carrier's mass is the harmonic mean over directions.", "The distance to the next band is the least at one k-point, among the states within 0.1 eV of the edge.", "Spin–orbit coupling on its heavy atoms can change the masses markedly.", "Coordinates of k are in the reciprocal axes of the conventional cell.", "The remaining notes are on the crystal's structure and ground state.", "In our tests on compounds of Rh, Ir, Pd, Pt or Au with oxygen or a halogen, the gap in r²SCAN was typically 30 to 50% narrower than HSE06's, which may itself be too wide.", "With spin–orbit coupling a gap in r²SCAN is usually too narrow, so it needn't be nearer the real one than the gap without."], "caution": "Some of these results are doubtful; see the notes after them.", "values": {"electron_mass_mₑ": 0.8, "electron_masses_by_direction_mₑ": {"along a": 0.45, "along b": 0.67, "normal to the ab plane": 29}, "electron_density_of_states_mass_mₑ": 2.9, "effective_density_of_conduction_states_at_300_K_per_cm3": 1.2e+20, "conduction_bottom_at": "zone-boundary point k = (0, 0.5, 0.5)", "distance_to_the_next_conduction_band_eV": 0.0, "hole_mass_mₑ": 3.0, "hole_masses_by_direction_mₑ": {"along b": 2.5, "at 3° from the normal to the ab plane": 3.0, "at 3° from a": 4.0}, "hole_density_of_states_mass_mₑ": 4.7, "effective_density_of_valence_states_at_300_K_per_cm3": 2.5e+20, "valence_top_at": "zone-boundary point k = (0.5, 0.5, −0.5)", "distance_to_the_next_valence_band_eV": 0.0}, "structure": {"cell": {"a": 5.723, "b": 6.073, "c": 9.925, "beta": 123.61}, "sites": [["La", "4e", 0.272, 0.0628, 0.75], ["Bi", "2a", 0, 0, 0], ["Rh", "2d", 0.5, 0, 0.5], ["O", "4e", 0.1454, 0.0531, 0.2694], ["O", "4e", 0.2642, 0.6845, 0.0589], ["O", "4e", 0.3936, 0.2111, 0.067]], "relaxed_in": "r²SCAN", "starting_structure": "a calculated one from the Alexandria database"}, "ground_state": {"method": "r²SCAN", "program": "dft", "energy_above_hull_meV_per_atom": 105, "magnetic_order": "none"}, "notes_on_the_results": {"notes": ["Two bands meet at the conduction bottom, to within 5 meV.", "Two bands meet at the valence top, to within 5 meV."], "on_the_method": {"known_error": "We have no test on bands as narrow as its holes', whose masses depend strongly on the functional, and whose real carriers often hop as small polarons."}}, "run_times": {"this_property": ["r²SCAN single point with band energies, 6 runs (20 atoms, 36 k-points): from 10 s (bands at 63 k-points) to 29 s (bands at 320 k-points) on 16 vCPUs (AMD EPYC), summing to 2.0 min.", "r²SCAN single point with band energies (20 atoms, 36 k-points, bands at 1 k-point): 12 s on 4 vCPUs (AMD EPYC).", "BoltzTraP2, band interpolation and Boltzmann transport (20 atoms, 8 bands, 734 irreducible k-points): 29 s on 4 vCPUs (AMD EPYC).", "Together these used 36 vCPU-minutes."]}}